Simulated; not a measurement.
{"formula": "La5In2Bi", "space_group": "I4/mcm", "property": "plasma frequency and Fermi velocity", "method": {"name": "r²SCAN", "program": "The DFT code and BoltzTraP2 26.3.1", "known_error": "In our tests on 28 metals, its plasma frequencies missed the measured ones by 13% in the median and were mostly too high, most of all in the magnets Fe and FeSn, at 1.7 and 2.6 times the measured."}, "notes": ["BoltzTraP2 interpolated the bands from 652 irreducible k-points. The sums over the Fermi surface are at 300 K, without spin–orbit coupling. The plasma frequency is Drude's, unscreened. All electrons are taken to have one mean free path λ, which isn't calculated. Correlations that make electrons heavier are left out.", "These are the figures of the magnetic order that is given, and can change much with that order.", "The remaining notes are on the crystal's structure and ground state.", "r²SCAN can give a metal moments that are too large, or that the real one lacks, and can choose the wrong order."], "caution": "The crystal's structure or ground state is in some doubt; see the notes after the results.", "values": {"plasma_frequency_eV": 1.68, "rms_fermi_velocity_1e5_m_per_s": 2.07, "resistivity_times_mean_free_path_1e-16_ohm_m2": 39.6, "lowest_plasma_frequency_eV": 1.47, "highest_plasma_frequency_eV": 2.05, "resistivity_times_mean_free_path_along_best_axis_1e-16_ohm_m2": 29.3, "resistivity_times_mean_free_path_along_worst_axis_1e-16_ohm_m2": 47.9, "spin_polarisation_of_current_percent": 22}, "structure": {"cell": {"a": 8.841, "c": 13.768}, "sites": [["La", "4c", 0, 0, 0], ["La", "16l", 0.1652, 0.6652, 0.1512], ["In", "8h", 0.3706, 0.8706, 0], ["Bi", "4a", 0, 0, 0.25]], "relaxed_in": "r²SCAN", "starting_structure": "a calculated one from the Alexandria database"}, "ground_state": {"method": "r²SCAN", "program": "dft", "energy_above_hull_meV_per_atom": 22, "magnetic_order": "ferromagnetic", "kind_of_order_is_decided_in_this_method": false}, "notes_on_the_results": {"notes": ["The plasma frequency is 1.47 eV in the ab plane and 2.05 along c, with a root mean square of 1.68.", "The resistivity times λ is 47.9 × 10⁻¹⁶ Ω m² in the ab plane and 29.3 along c, with a harmonic mean of 39.6.", "The mean plasma frequency is 1.32 eV for the majority spin and 1.05 eV for the minority spin, which add in squares. In these sums the two spins have 0.47 and 0.38 states per eV and atom, with root-mean-square velocities of 2.18 and 1.92 × 10⁵ m/s. With one relaxation time, the current's spin polarisation is 22%, in favour of the majority spin.", "The remaining notes are on the crystal's structure and ground state.", "The magnetic order is undecided, since the lowest states are too close to rank with confidence."]}, "run_times": {"this_property": ["r²SCAN single point with band energies, 9 runs (16 atoms, 200 k-points, spin-polarised): from 37 s (bands at 22 k-points) to 3.6 min (bands at 652 k-points) on 16 vCPUs (AMD EPYC), summing to 19 min.", "BoltzTraP2, band interpolation and Boltzmann transport, 5 runs (16 atoms): from 3 s (23 bands, 22 irreducible k-points) to 13 s (23 bands, 652 irreducible k-points) on 4 vCPUs (AMD EPYC), summing to 29 s.", "Together these used 5.0 vCPU-hours."]}}